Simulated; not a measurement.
{"formula": "Cs2MgFe(CN)6", "space_group": "Fm-3m", "property": "Seebeck coefficient against doping and temperature", "of": {"carriers": "holes"}, "method": {"name": "Boltzmann equation at a constant relaxation time, on r²SCAN's bands with spin–orbit coupling", "program": "The DFT code and BoltzTraP2 26.3.1", "known_error": "In our only tests with gaps over 1 eV in r²SCAN, on three oxides and TiCoSb, whose gaps reach 2.2 eV, it fell short of all 14 measured coefficients, typically by a third."}, "notes": ["BoltzTraP2 interpolated the bands from 38 k-points that symmetry leaves distinct, and misses further points near the edges by about 2 meV.", "Each mass is that of one parabolic band with as many holes and the same conductivity or Seebeck coefficient.", "While one sign of carrier conducts, the coefficient depends on how the relaxation time changes with energy, and not on its length. The second set of values has scattering in proportion to the density of states, which in doped crystals missed measurements by more, nearly always falling short, and sometimes had the wrong sign.", "Doping only moves the Fermi level in the static crystal's bands, which is crude at 10²¹ per cm³. Phonon drag and polarons are left out, and whether the crystal can be so doped or so heated isn't calculated.", "The remaining notes are on the crystal's structure and ground state.", "The gap in r²SCAN is typically 20 to 30% too narrow, by our tests."], "caution": "Some of these results are doubtful; see the notes after them.", "values": {"net_doping_per_cm3": [1e+18, 1e+19, 1e+20, 1e+21], "seebeck_coefficient_microvolt_per_K": {"300 K": [756, 558, 360, 167], "600 K": [814, 615, 417, 218], "900 K": [838, 640, 441, 242]}, "seebeck_coefficient_with_scattering_by_density_of_states_microvolt_per_K": {"300 K": [716, 518, 322, 138], "600 K": [790, 591, 393, 198], "900 K": [826, 627, 429, 231]}, "conductivity_over_relaxation_time_1e18_per_ohm_m_s": {"300 K": [0.0071, 0.071, 0.71, 6.7], "600 K": [0.0055, 0.055, 0.55, 5.2], "900 K": [0.0044, 0.044, 0.43, 4.1]}, "fermi_level_below_the_valence_band_top_eV": {"300 K": [-0.17, -0.11, -0.05, 0.02], "600 K": [-0.39, -0.27, -0.15, -0.02], "900 K": [-0.63, -0.45, -0.27, -0.08]}, "conductivity_mass_in_electron_masses": {"300 K": [4.0, 4.0, 4.0, 4.2], "600 K": [5.1, 5.1, 5.1, 5.4], "900 K": [6.5, 6.5, 6.5, 6.8]}, "seebeck_mass_in_electron_masses": {"300 K": [7.7, 7.7, 7.6, 7.2], "600 K": [6.0, 6.0, 5.9, 5.6], "900 K": [4.8, 4.8, 4.8, 4.5]}, "highest_power_factor_over_relaxation_time_1e10_W_per_m_K2_s": {"300 K": 19, "600 K": 25, "900 K": 24}, "doping_at_that_power_factor_per_cm3": {"300 K": 9e+20, "600 K": 1e+21, "900 K": 1e+21}, "seebeck_coefficient_at_that_power_factor_microvolt_per_K": {"300 K": 173, "600 K": 218, "900 K": 242}, "gap_of_these_bands_eV": 4.57}, "structure": {"cell": {"a": 10.385}, "sites": [["Cs", "8c", 0.25, 0.25, 0.25], ["Mg", "4a", 0, 0, 0], ["Fe", "4b", 0.5, 0.5, 0.5], ["C", "24e", 0.3192, 0, 0], ["N", "24e", 0.2068, 0, 0]], "relaxed_in": "r²SCAN", "starting_structure": "a calculated one from the Materials Project"}, "ground_state": {"method": "r²SCAN", "program": "dft", "energy_above_hull_meV_per_atom": 0, "magnetic_order": "none"}, "notes_on_the_results": {"notes": ["The bands have a gap of 4.57 eV, against a gap of 4.62 eV without spin–orbit coupling.", "Within 0.3 eV of their top, the valence bands have maxima at X (3 valleys), at X (3 valleys, 0.05 eV lower) and at a point near k = (0.57, 0.57, 0.07) (one valley, 0.22 eV lower). Here k is in the reciprocal axes of the conventional cell. Valleys with a barrier of under 15 meV between them count as one.", "The highest power factor is sought among the dopings of 10¹⁷ to 10²¹ per cm³ that give the coefficient the carriers' own sign, and leave the Fermi level within 0.5 eV of the gap. At 600 and 900 K it is still rising at one of those limits."]}, "run_times": {"this_property": ["r²SCAN+SOC single point with band energies, 2 runs (16 atoms, 3×3×3 k-mesh): 8 s (bands at 10 k-points) and 15 s (bands at 64 k-points) on 16 vCPUs (AMD EPYC).", "BoltzTraP2, band interpolation and Boltzmann transport (16 atoms, 12 bands, 38 irreducible k-points): 4 s on 4 vCPUs (AMD EPYC).", "BoltzTraP2, band interpolation and search for valleys (16 atoms, 12 bands, 38 irreducible k-points): 2 s on 4 vCPUs (AMD EPYC).", "Together these used 6.5 vCPU-minutes."]}}